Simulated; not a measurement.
{"formula": "PbFe2V2O8F2", "space_group": "C2/m", "property": "relaxed structure and formation energy", "method": {"name": "r²SCAN+U (U = 2.5 eV on Fe and 1 eV on V)", "program": "dft", "known_error": "On oxides and halides with a U in our tests, it missed measured formation enthalpies by 0.03 eV per atom and volumes by 1% on average. Its competing phases and elements may have used any of our builds. Put on one zero, their energies agreed within 0.13 meV per atom in nine of ten, but about one magnetic run in fifty ended in another state."}, "notes": ["A learned potential took the relaxation's first steps, and DFT finished it. No distortion of lower symmetry was looked for, except any that an order of spins or orbitals brings, so the crystal may be unstable against one.", "The values with spin–orbit coupling rest on a further run, with no atom moved and the spins started along c. All the others leave it out. In our tests on four compounds of Pb, formation energies lay 0.12 eV per atom below measured enthalpies on average without the coupling, and 0.03 below with it.", "The hull is built from a list of measured and predicted phases of these elements, in the same method. Most of those were relaxed by a learned potential and then loosely by DFT, which in a few left the potential's cell as it was.", "The energies of the metals with a U, and of O₂, F₂ and Cl₂, each have a shift that is fitted to measured formation enthalpies.", "In our tests on fluorides of Cr and Co, the method favoured the metal's higher valence by about 0.2 eV per metal atom, which bears on the energy above the hull.", "A label such as O1 counts that element's sites, in the structure's order.", "Our list of phases has no other structure of this formula, so none was compared.", "Its gap is called direct or indirect in the zone of the magnetic cell, which is twice as large as the crystal's primitive cell and folds its bands.", "In our tests on oxides, the gap in r²SCAN with a U missed measured ones by 0.5 eV on average, and was about as often too wide as too narrow.", "r²SCAN+U can choose the wrong magnetic order, or give one to a crystal that really has none."], "structure": {"cell": {"a": 9.14, "b": 6.14, "c": 7.779, "beta": 113.58}, "sites": [["Pb", "2a", 0, 0, 0], ["Fe", "4f", 0.25, 0.25, 0.5], ["V", "4i", 0.4314, 0, 0.2354], ["O", "4i", 0.2934, 0, 0.0228], ["O", "4i", 0.3275, 0, 0.3889], ["O", "8j", 0.0496, 0.2708, 0.2681], ["F", "4i", 0.165, 0, 0.5892]], "relaxed_in": "r²SCAN+U (U = 2.5 eV on Fe and 1 eV on V)", "before_relaxation": {"source": "a calculated one from the Materials Project", "space_group": "C2/m", "cell": {"a": 9.373, "b": 6.222, "c": 7.911, "beta": 114.94}, "sites": [["Pb", "2a", 0, 0, 0], ["Fe", "4f", 0.25, 0.25, 0.5], ["V", "4i", 0.4265, 0, 0.2331], ["O", "4i", 0.2863, 0, 0.0159], ["O", "4i", 0.3227, 0, 0.3845], ["O", "8j", 0.0465, 0.271, 0.2673], ["F", "4i", 0.1685, 0, 0.5893]]}}, "values": {"formation_energy_eV_per_atom": -2.149, "energy_above_hull_meV_per_atom": 22, "band_gap_eV": 2.26, "gap_is_direct": true, "least_direct_gap_eV": 2.26, "density_g_per_cm3": 4.87, "volume_Å3_per_atom": 13.34, "magnetic_order": "antiferromagnetic", "kind_of_order_is_decided_in_this_method": true, "net_moment_μB_per_formula_unit": 0.0, "formation_energy_with_spin_orbit_eV_per_atom": -2.124, "band_gap_with_spin_orbit_eV": 2.24, "dimensions_of_bonding": 3, "is_polar": false, "nearest_neighbours_Å": {"V–O": 1.63, "Fe–F": 1.97, "Pb–O": 2.56}, "neighbours": {"Pb": "6 O (4 at 2.56 and 2 at 2.62 Å) [PbO₆ octahedron, angles 81 to 99°]", "Fe": "2 F at 1.97 Å and 4 O (2 at 2.00 and 2 at 2.02 Å) [FeF₂O₄ octahedron, angles 79 to 101°]", "V": "4 O (1 at 1.63, 2 at 1.73 and 1 at 1.80 Å) [VO₄ tetrahedron, uneven bonds]", "O1": "1 V at 1.63 Å and 1 Pb at 2.62 Å (V–O–Pb 115°)", "O2": "1 V at 1.80 Å and 2 Fe at 2.02 Å", "O3": "1 V at 1.73 Å, 1 Fe at 2.00 Å (V–O–Fe 119°) and 1 Pb at 2.56 Å", "F": "2 Fe at 1.97 Å (103° apart)"}, "shortest_distances_of_other_pairs_Å": {"Fe–Fe": 3.07, "Fe–V": 3.21, "Pb–V": 3.62, "V–V": 3.79, "Pb–Fe": 3.95}, "lowest_mixture_of_other_formulas": [{"formula": "Fe2V4O13", "space_group": "P2_1/c", "share_of_atoms": 0.633, "formation_energy_eV_per_atom": -2.169, "structure_is_from": "the Materials Project"}, {"formula": "PbF2", "space_group": "Fm-3m", "share_of_atoms": 0.2, "formation_energy_eV_per_atom": -2.571, "structure_is_from": "the Materials Project"}, {"formula": "Fe2O3", "space_group": "R-3c", "share_of_atoms": 0.167, "formation_energy_eV_per_atom": -1.703, "structure_is_from": "the Materials Project"}], "energy_above_that_mixture_meV_per_atom": 22}, "measured": ["Measured: volume 13.29 Å³/atom (diffraction)."], "notes_on_the_results": {"notes": ["Through its 6 O, Pb shares corners with 4 Fe and 6 V. Through its 4 O and 2 F, Fe shares edges with 2 Fe, and corners with 2 Pb and 4 V. Through its 4 O, V shares corners with 3 Pb and 4 Fe.", "The formation energy is relative to fcc Pb, Fe's fitted energy, V's fitted energy, O₂'s fitted energy and F₂'s fitted energy.", "The relaxed crystal is itself among the listed phases, one from the Materials Project, and the Materials Project or the COD lists a sample in its space group.", "Occupations of the d shells' natural orbitals, out of 1 for each spin, with U = 2.5 eV on Fe and 1 eV on V: Fe, majority 1.00 × 2, 0.99 × 2, 0.98 and minority 0.26, 0.21, 0.09 × 2, 0.06; V, 0.37, 0.36, 0.33, 0.29, 0.27 in both spins."]}, "run_times": {"relaxation_and_ground_state": ["r²SCAN+U single point, 8 runs (15 atoms): from 13 s (48 k-points, light settings) to 30 s (48 k-points, spin-polarised) on 4 vCPUs (Intel Xeon), summing to 3.1 min.", "r²SCAN+U single point, 10 runs (spin-polarised): from 10 s (30 atoms, 24 k-points, light settings) to 45 s (30 atoms, 98 k-points) on 16 vCPUs (Intel Xeon), summing to 3.2 min.", "r²SCAN+U relaxation, 2 runs (spin-polarised, 6 steps): 11 s (15 atoms, 48 k-points) and 40 s (30 atoms, 24 k-points) on 16 vCPUs (Intel Xeon).", "r²SCAN+U single point with band energies, 3 runs (30 atoms, spin-polarised): from 14 s (16 k-points, bands at 9 k-points) to 82 s (98 k-points, bands at 14 k-points) on 16 vCPUs (Intel Xeon), summing to 2.5 min.", "r²SCAN+U+SOC single point with band energies (30 atoms, 16 k-points, bands at 9 k-points): 71 s on 16 vCPUs (Intel Xeon).", "Together these used 2.2 vCPU-hours."]}}